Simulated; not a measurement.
{"material": "AlN with Sc on 50% of the cation sites, with the dopants filling whole columns along c, stress-free", "wanted": "its permittivity, stiffness and piezoelectric constants", "series": ["AlN with 24 Sc on cation sites, in a cell of 48 formula units, stress-free: the dopants' arrangement changes", "AlN with n Sc on cation sites, in a cell of 48 formula units, with the dopants filling whole columns along c, stress-free: the number n changes"], "method": "Plane-wave PAW DFT in our DFT code, at 0 K, in a neutral periodic cell of 48 formula units, Al24Sc24N48, with a smooth cutoff centred at 570 eV (510 in HSE06). Structures were searched with the learned potential PET-MAD, and relaxed on the forces of r²SCAN+rVV10. The cell's a and c are relaxed, and it keeps its hexagonal shape. Values in r²SCAN, PBEsol, LDA and HSE06 are each relaxed again in that functional, on its own lattice. Gaps are between the last filled and the first empty level on four k-points that include Γ, after a search for lower electronic states. Optical permittivities and Born charges are by perturbation theory, on k-points that our DFT code refines. The ions' harmonic response, the stiffness and the Berry phases are by finite differences on the k-point (¼, ¼, ¼), and in HSE06 on those four points.", "definitions": "Permittivities are relative and at fixed strain, stiffnesses are at fixed field, and piezoelectric constants are the proper ones. All are those of one domain, with no part from moving walls, hopping defects or a change of phase. Axis 3 is c, from a cation to the anion that it bonds along c, and the tensors are averaged about it. d33f = e33/C33 and e31f = e31 − e33·C13/C33 are a clamped film's, kt² = e33²/(e33² + ε₀·ε33·C33), and the sound speed is the longitudinal one at open circuit. The effective polar frequency is that at which one vibration with all the Born charges' strength would give the ions' part of the permittivity. The shifts are means along axis 3, for a field or a strain along it, and linearity is tested only there. Coordinations are Hoppe's effective ones.", "known_errors": ["Mean errors of r²SCAN+rVV10 against measurements at room temperature, with marks that were set beforehand: undoped wurtzites' stiffness, 5% on 15 values (mark 10%); undoped wurtzites' piezoelectric constants, 17% on 6 values (mark 20%); undoped wurtzites' static permittivity, 8% on 5 values (mark 15%); AlScN's stiffness, 5% on 14 values (mark 10%) and 8% on 6 changes with doping (mark 50%); AlScN's piezoelectric constants e, 10% on 11 values (mark 20%) and 22% on 2 changes with doping (mark 50%); AlScN's piezoelectric constants d, 13% on 7 values (mark 30%); d33 in wurtzite alloys other than AlScN, 57% on 4 values (mark 30%), which misses; their gain in d33, 37% on 6 changes with doping (mark 50%); AlN alloys' coupling, 36% on 7 values (mark 30%) and 65% on 2 changes with doping (mark 50%), which misses; AlN alloys' sound speed, 6% on 5 values (mark 7%) and 20% on 3 changes with doping (mark 50%); AlN alloys' static permittivity, 19% on 8 values (mark 20%); wurtzites' optical permittivity, 12% on 11 values (mark 10%) and 37% on 5 changes with doping (mark 50%), which misses.", "For AlN and its alloys alone, the sizes were off by these amounts: static permittivity −35 to +15% (9 values); constants e −13 to +24% (14 values); constants d −22 to +28% (9 values); coupling −4 to +94% (7 values); stiffness −16 to +14% (19 values); optical permittivity −6 to −3% (3 values).", "Most alloys' measured values are films' or resonators', and laboratories differ by up to about half, so that error may not all be the method's. Strained films, GaN's piezoelectric constants and hosts other than AlN, GaN and ZnO weren't checked against measurements.", "Against denser k-meshes, in three alloys, the semilocal permittivities, stiffnesses and e33 moved by 0.2% at most, and the shears' e by under 2%.", "In 8 polar cells VASP, along our DFT code's patterns of shifts, differed on average by 12.6% in the ions' part of ε33, 1.2% in e33 and 0.3% in C33.", "In 12 nitride alloys, the standard deviation between two or three quasi-random arrangements was 0 to 8% in e33, 1 to 12% in d33f and 0 to 5% in ε33."], "doubts": ["Some of these results are doubtful; see the notes after them."], "phases": {"wurtzite": {"static_permittivity_33": {"r²SCAN+rVV10": 16.32, "r²SCAN": 15.84, "PBEsol": 21.92, "LDA": 25.27, "HSE06": 16.01}, "static_permittivity_11": {"r²SCAN+rVV10": 10.21, "r²SCAN": 10.25, "PBEsol": 10.97, "LDA": 10.96, "HSE06": 9.93}, "optical_permittivity_33": {"r²SCAN+rVV10": 5.63, "r²SCAN": 5.59, "PBEsol": 6.43, "LDA": 6.63, "HSE06": 5.27}, "optical_permittivity_11": {"r²SCAN+rVV10": 5.36, "r²SCAN": 5.32, "PBEsol": 5.93, "LDA": 5.96, "HSE06": 5.03}, "e33_C_per_m2": {"r²SCAN+rVV10": 3.54, "r²SCAN": 3.3, "PBEsol": 4.6, "LDA": 5.08, "HSE06": 3.54}, "e31_C_per_m2": {"r²SCAN+rVV10": -0.89, "r²SCAN": -0.83, "PBEsol": -1.04, "LDA": -1.1, "HSE06": -0.86}, "e15_C_per_m2": {"r²SCAN+rVV10": -0.16, "r²SCAN": -0.16, "PBEsol": -0.11, "LDA": -0.09, "HSE06": -0.15}, "d33_pm_per_V": {"r²SCAN+rVV10": 82.1, "r²SCAN": 62.4, "PBEsol": 388.3, "LDA": 188.2, "HSE06": 85.4}, "d31_pm_per_V": {"r²SCAN+rVV10": -27.3, "r²SCAN": -21.0, "PBEsol": -121.8, "LDA": -58.6, "HSE06": -28.3}, "d15_pm_per_V": {"r²SCAN+rVV10": -1.4, "r²SCAN": -1.5, "PBEsol": -0.9, "LDA": -0.7, "HSE06": -1.3}, "d33f_pm_per_V": {"r²SCAN+rVV10": 26.02, "r²SCAN": 22.82, "PBEsol": 46.59, "LDA": 43.51, "HSE06": 26.37}, "e31f_C_per_m2": {"r²SCAN+rVV10": -4.53, "r²SCAN": -3.94, "PBEsol": -7.49, "LDA": -7.38, "HSE06": -4.55}, "thickness_coupling_kt2_percent": {"r²SCAN+rVV10": 39.0, "r²SCAN": 35.0, "PBEsol": 52.5, "LDA": 49.7, "HSE06": 39.7}, "C33_GPa": {"r²SCAN+rVV10": 136, "r²SCAN": 145, "PBEsol": 99, "LDA": 117, "HSE06": 134}, "C11_GPa": {"r²SCAN+rVV10": 289, "r²SCAN": 287, "PBEsol": 278, "LDA": 292, "HSE06": 292}, "C12_GPa": {"r²SCAN+rVV10": 164, "r²SCAN": 157, "PBEsol": 172, "LDA": 190, "HSE06": 160}, "C13_GPa": {"r²SCAN+rVV10": 140, "r²SCAN": 136, "PBEsol": 139, "LDA": 144, "HSE06": 140}, "C44_GPa": {"r²SCAN+rVV10": 111, "r²SCAN": 108, "PBEsol": 121, "LDA": 135, "HSE06": 113}, "sound_speed_along_c_km_per_s": {"r²SCAN+rVV10": 8.04, "r²SCAN": 8.05, "PBEsol": 7.69, "LDA": 7.99, "HSE06": 8.03}, "gap_eV": {"r²SCAN+rVV10": 2.96, "r²SCAN": 3.11, "PBEsol": 1.81, "LDA": 1.34, "HSE06": 3.86}, "lattice_constants_A": {"r²SCAN+rVV10": [3.366, 4.894], "r²SCAN": [3.363, 4.937], "PBEsol": [3.409, 4.692], "LDA": [3.409, 4.534], "HSE06": [3.365, 4.905]}, "what_explains_them_in_r²SCAN+rVV10": {"c_over_a": 1.454, "mean_u": 0.4129, "least_and_most_buckling_of_a_column_A": [0.27, 0.57], "volume_per_cation_site_A3": 24.01, "density_g_per_cm3": 3.456, "by_element": {"Al": {"coordination": 4.0, "bond_A": 1.907, "bader_charge_e": 2.49, "born_charge_11_33_e": [2.71, 2.71], "shift_against_N_pm_per_MV_per_cm": 0.33, "shift_against_N_pm_per_percent_of_strain": 1.58}, "Sc": {"coordination": 4.0, "bond_A": 2.095, "bader_charge_e": 1.88, "born_charge_11_33_e": [3.05, 3.31], "shift_against_N_pm_per_MV_per_cm": 0.57, "shift_against_N_pm_per_percent_of_strain": 2.28}, "N": {"coordination": 3.7, "bond_A": 1.979, "bader_charge_e": -2.19, "born_charge_11_33_e": [-2.88, -3.01]}}, "largest_shear_stress_that_the_held_shape_leaves_GPa": 0.9, "effective_polar_frequency_11_33_per_cm": [596, 418], "ions'_part_of_the_permittivity_33": {"linear": 10.68, "between fields of ±1 MV/cm": 10.68}, "with_the_ions_clamped": {"e33_C_per_m2": -0.41, "C33_GPa": 318}, "ions'_part_of_e33_C_per_m2": {"linear": 3.95, "between strains of ±0.5%": 3.95}}}}, "changes": {"from": "AlN with Sc on 50% of the cation sites, stress-free", "the wurtzite phase's static permittivity along c": {"r²SCAN+rVV10": -1.85, "r²SCAN": -1.18, "HSE06": -1.7, "methods_agree_on_the_sign": "yes"}, "the wurtzite phase's e33, in C/m²": {"r²SCAN+rVV10": -0.4, "r²SCAN": -0.3, "HSE06": -0.37, "methods_agree_on_the_sign": "yes"}, "the wurtzite phase's d33 with its plane clamped, in pm/V": {"r²SCAN+rVV10": -5.91, "r²SCAN": -4.89, "HSE06": -6.01, "methods_agree_on_the_sign": "yes"}, "the wurtzite phase's thickness coupling kt², in %": {"r²SCAN+rVV10": -4.9, "r²SCAN": -4.8, "HSE06": -5.0, "methods_agree_on_the_sign": "yes"}, "the wurtzite phase's C33, in GPa": {"r²SCAN+rVV10": 12, "r²SCAN": 15, "HSE06": 13, "methods_agree_on_the_sign": "yes"}}, "r²SCAN+rVV10_structure_of_the_wurtzite_phase": {"cell_A": [[10.098, 0.0, 0.0], [0.0, 11.661, 0.0], [0.0, 0.0, 9.788]], "fractional_positions": {"Al": "0.9994 0.0089 0.0057; 0.1515 0.2466 0.0044; 0.9933 0.1602 0.2554; 0.9994 0.0089 0.5057; 0.1515 0.2466 0.5045; 0.9933 0.1602 0.7554; 0.9939 0.4976 0.0049; 0.9982 0.6695 0.2544; 0.1556 0.9208 0.2552; 0.9939 0.4976 0.5049; 0.9982 0.6696 0.7544; 0.1556 0.9208 0.7552; 0.5047 0.7522 0.0049; 0.5045 0.9172 0.2550; 0.5047 0.7522 0.5049; 0.5045 0.9172 0.7550; 0.8390 0.2461 0.0051; 0.6778 0.1598 0.2544; 0.8390 0.2461 0.5051; 0.6778 0.1598 0.7544; 0.6726 0.5002 0.0056; 0.8432 0.9220 0.2554; 0.6725 0.5002 0.5056; 0.8432 0.9220 0.7554", "Sc": "0.1550 0.4146 0.2450; 0.1550 0.4146 0.7450; 0.1574 0.7549 0.9955; 0.1574 0.7549 0.4955; 0.3301 0.9938 0.9937; 0.5079 0.2457 0.9942; 0.3246 0.1639 0.2434; 0.5070 0.4140 0.2456; 0.3301 0.9938 0.4937; 0.5079 0.2457 0.4942; 0.3246 0.1639 0.7434; 0.5070 0.4140 0.7456; 0.3308 0.5005 0.9943; 0.3338 0.6788 0.2445; 0.3308 0.5005 0.4943; 0.3338 0.6788 0.7445; 0.6753 0.9988 0.9957; 0.8360 0.4102 0.2456; 0.6753 0.9988 0.4956; 0.8360 0.4102 0.7456; 0.8389 0.7520 0.9957; 0.6695 0.6715 0.2459; 0.8389 0.7520 0.4956; 0.6695 0.6715 0.7459", "N": "0.9997 0.0034 0.1991; 0.1443 0.2412 0.1976; 0.9961 0.1666 0.4486; 0.1490 0.4084 0.4649; 0.9997 0.0034 0.6991; 0.1443 0.2412 0.6976; 0.9961 0.1666 0.9486; 0.1489 0.4084 0.9649; 0.9946 0.5157 0.1966; 0.1507 0.7606 0.2147; 0.9989 0.6507 0.4461; 0.1489 0.9273 0.4479; 0.9946 0.5157 0.6966; 0.1507 0.7606 0.7147; 0.9989 0.6507 0.9461; 0.1489 0.9273 0.9479; 0.3310 0.9858 0.2160; 0.5142 0.2362 0.2139; 0.3180 0.1726 0.4646; 0.5132 0.4209 0.4655; 0.3310 0.9858 0.7160; 0.5142 0.2362 0.7139; 0.3180 0.1725 0.9646; 0.5132 0.4209 0.9655; 0.3313 0.5012 0.2157; 0.5050 0.7652 0.1964; 0.3416 0.6776 0.4658; 0.5056 0.9063 0.4470; 0.3313 0.5012 0.7157; 0.5050 0.7652 0.6964; 0.3416 0.6776 0.9658; 0.5056 0.9063 0.9470; 0.6719 0.9971 0.2163; 0.8354 0.2326 0.1972; 0.6856 0.1702 0.4465; 0.8340 0.4123 0.4667; 0.6719 0.9971 0.7163; 0.8354 0.2326 0.6972; 0.6856 0.1702 0.9465; 0.8340 0.4123 0.9667; 0.6725 0.5011 0.1986; 0.8463 0.7617 0.2146; 0.6602 0.6619 0.4653; 0.8520 0.9245 0.4482; 0.6725 0.5011 0.6986; 0.8463 0.7616 0.7146; 0.6602 0.6619 0.9653; 0.8520 0.9245 0.9482"}}, "notes_on_the_results": {"doubts": ["The wurtzite phase's softest strain has a modulus of 41 GPa in r²SCAN+rVV10, 50 GPa in r²SCAN, 11 GPa in PBEsol, 25 GPa in LDA and 39 GPa in HSE06, so the constants d that involve it are uncertain.", "The methods disagree widely on the wurtzite phase's d33 with its plane clamped, in pm/V: from 22.82 to 46.59."]}, "run_times": ["one phase's search with PET-MAD, and its r²SCAN+rVV10 relaxations in our DFT code, 2 runs (96 atoms): 141 to 283 s each on 8 vCPUs (AMD EPYC).", "r²SCAN+rVV10 relaxations and responses to fields and strains, for 1 phase, in our DFT code (96 atoms): 1,452 s on 16 vCPUs (AMD EPYC).", "the phases relaxed again in r²SCAN, in our DFT code, with steps from PET-MAD (96 atoms): 101 s on 8 vCPUs (AMD EPYC).", "r²SCAN relaxations and responses to fields and strains, for 1 phase, in our DFT code (96 atoms): 719 s on 16 vCPUs (AMD EPYC).", "the phases relaxed again in PBEsol, in our DFT code, with steps from PET-MAD (96 atoms): 69 s on 8 vCPUs (AMD EPYC).", "PBEsol relaxations and responses to fields and strains, for 1 phase, in our DFT code (96 atoms): 1,262 s on 16 vCPUs (AMD EPYC).", "the phases relaxed again in LDA, in our DFT code, with steps from PET-MAD (96 atoms): 81 s on 8 vCPUs (AMD EPYC).", "LDA relaxations and responses to fields and strains, for 1 phase, in our DFT code (96 atoms): 1,313 s on 16 vCPUs (AMD EPYC).", "HSE06 relaxations and responses to fields and strains, for 1 phase, in our DFT code (96 atoms): 158 s on one H200."]}